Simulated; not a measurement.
{"property": "binding energies and charge levels of a defect pair", "host": "litharge-type SnO", "formula": "SnO", "space_group": "P4/nmm", "defect": "N on a site of O next to an interstitial H", "symbol": "N_O–H_i", "method": "The defects' values and the gaps are calculated by DFT, and not measured. The main ones are the hybrid HSE06's, with r²SCAN's beside them where those were obtained. The program is the DFT code, a plane-wave PAW code, at 420 eV, with one mean-value k-point in each supercell. In every functional the cell is held at r²SCAN's lattice, and the host's sites and the distances between them are r²SCAN's. At each charge r²SCAN relaxed many starts in the small cell (sites, bonds made or broken, spins and random moves), and the best of those in the main cell. HSE06 then relaxed the best few at the charges that might be stable, with further starts where a carrier might settle on one atom. Charged cells have Kumagai and Oba's correction (Phys. Rev. B 89, 195205), by our own code, with the static permittivity. Band edges are the perfect crystal's in the same functional, a hybrid's from a coarse mesh plus r²SCAN's change to a fine one, and they aren't shifted to the measured gap. As a check of the size, r²SCAN's lowest structures were relaxed again in the large cell. There is no spin–orbit coupling, dispersion term or vibrational energy. Each run's spin is collinear and fixed. Open shells with no net spin were tried only on dangling bonds in a covalent crystal, or where some moments had turned over by themselves. Holes on separate anions were mostly tried only with parallel spins, so their net spin is undecided.", "known_error": "Against 60 measured levels of pairs, most of them in Si and none a deep one in an oxide, this method's HSE06 missed by 0.09 eV on average and by at most 0.42, so close levels or spins may be in the wrong order, and 14 of the 60 came out metastable or at or beyond a band's edge. Against 18 measured binding energies HSE06 missed by 0.21 eV on average and by at most 0.74, nearly always binding too strongly. Other functionals' values weren't checked against measurements. Levels in wide-gap oxides and nitrides are probably less sure, since they move with the share of exact exchange. The large cell moved about 95% of r²SCAN's levels and bindings by 0.09 eV or less, though it tends to move a layered host's further. Searching 61 defects again, with three times the random moves, found a lower state in HSE06 for 5 of them, by 0.2 to 0.5 eV, and at 7 of 183 stable charges.", "definitions": "The two parts are nearest neighbours of their kinds of site, and an interstitial lies beside its partner or on an atom beside it. A binding energy is the separate parts' energy less the pair's, so it's positive where they attract. At a fixed charge the parts share it in the cheapest way that their counted states allow, which may leave a hole (h⁺) or an electron (e⁻) to the crystal. At a given Fermi level each has its own stable charge, and electrons come and go at that level. A neutral defect is the lowest of its neutral state and its charged ones with their carriers given to the crystal, at the band's edge or self-trapped. Each charge has the lowest sites, shape and spin that were found for it, so a level may join states on unlike sites. Levels are thermodynamic. Stable charges, structures and unlabelled values are HSE06's. A level at or just beyond an edge is of a localised state, and may lie inside the real gap, above all where HSE06's is too narrow. Another functional's values are for the same charges, from its own valence band, and may lie outside its own gap. They're left out where no such state was obtained in it, or its lowest isn't counted. A state isn't counted if a carrier has over 30% of its weight spread on the far half of the atoms, so shallow, hydrogen-like levels are missing, and such a donor or acceptor shows as charged across the gap. Nor is one in which the host breaks down at an extreme charge, by joining its anions with more holes than the parts bring or by further atoms leaving their sites, though most that have a milder charge's shape do count, as do most pairs with v_O at +2. Such states weren't searched in full. A state's energy is its cell's less the perfect cell's, with its electrons exchanged at the valence band's top and no reservoir for its atoms. Its nearest atoms are in Å from its middle. An atom's moment is the spin in its share of the cell, which can be a neighbour's dangling bond's. A small v is a vacancy.", "notes_with_values_in_HSE06_unless_they_name_another_method": [], "band_gap_eV": {"HSE06": 0.61, "r2SCAN": 0.37}, "binding_energies": {"at_fixed_charge": [{"reaction": "N_O(-1) + H_i(+1) → N_O–H_i(0)", "binding_eV": {"HSE06": 0.76, "r2SCAN": 0.78, "r2SCAN_in_the_large_cell": 0.75}}], "by_fermi_level_in_HSE06": [{"fermi_level": "the valence band's top", "reaction": "N_O(-1) + H_i(+1) → N_O–H_i(0)", "binding_eV": {"HSE06": 0.76}}, {"fermi_level": "mid-gap", "reaction": "N_O(-1) + H_i(+1) → N_O–H_i(0)", "binding_eV": {"HSE06": 0.76}}, {"fermi_level": "the conduction band's bottom", "reaction": "N_O(-1) + H_i(+1) → N_O–H_i(0)", "binding_eV": {"HSE06": 0.76}}], "between_neutral_defects_in_HSE06": {"binding_eV": {"HSE06": 1.38}, "with_their_carriers_in_the_crystal": ["N_O(-1)", "H_i(+1)"]}}, "stable_charges_in_HSE06": [0], "charge_transition_levels": [], "parts_alone": {"N_O": {"stable_charges_in_HSE06": [-1], "charge_transition_levels": []}, "H_i": {"stable_charges_in_HSE06": [1], "charge_transition_levels": [], "levels_at_or_just_beyond_an_edge_in_HSE06": [{"transition": "(+1/-1)", "above_valence_band_eV": {"HSE06": 0.71, "r2SCAN": 0.43, "r2SCAN_in_the_large_cell": 0.43}, "below_conduction_band_in_HSE06_eV": -0.1}]}}, "states": [{"method": "HSE06", "charge": 0, "stable_for_fermi_levels_eV": [0.0, 0.61], "net_spin_μB": 0, "structure": "One N lies 0.33 Å from a 4-fold site of O, with 1 H at 1.02 Å, 3 Sn at 2.17 to 2.18 Å and 2 O at 2.70 Å. One H lies between the sites, with 1 N at 1.02 Å and 2 Sn at 2.21 to 2.41 Å. Those two atoms are 1.02 Å apart.", "energy_eV": {"HSE06": 168.363}, "of_which_Kumagai_Oba_correction_eV": 0, "nearest_atoms": ["N -0.23 -0.02 -0.45", "H 0.23 0.02 0.45", "Sn -2.17 -0.03 0.51", "Sn 0.02 -1.83 -1.65", "Sn 0.01 1.79 -1.65", "Sn 2.44 -0.01 0.62", "O -2.05 -2.00 -0.63", "O -2.08 1.95 -0.62", "O 2.05 1.75 -0.59", "O 2.12 -1.80 -0.59"], "next_state_found": {"method": "HSE06", "higher_by_eV": {"HSE06": 0.03}, "net_spin_μB": 0, "structure": "One H lies between the sites, with 1 N at 1.03 Å, 4 Sn at 2.36 to 2.73 Å and 2 O at 2.56 to 2.57 Å. One N lies 0.69 Å from a 4-fold site of O, with 1 H at 1.03 Å, 3 Sn at 2.16 to 2.21 Å and 2 O at 2.64 to 2.65 Å. Those two atoms are 1.03 Å apart."}}], "search": {"charges_tried": [-2, -1, 0, 1, 2], "r2SCAN_relaxations_in_the_small_cell": 295, "r2SCAN_relaxations_in_the_main_cell": 21, "HSE06_relaxations": 5}, "host_crystal": {"lattice": "relaxed in r²SCAN", "primitive_cell_Å": ["3.8076 0.0000 0.0000", "0.0000 3.8076 0.0000", "0.0000 0.0000 4.9395"], "atoms_Å": ["Sn 0.9519 0.9519 1.1471", "Sn 2.8557 2.8557 3.7924", "O 2.8557 0.9519 0.0000", "O 0.9519 2.8557 0.0000"], "static_permittivity_in_r2SCAN_xx_yy_zz": [20.8, 20.8, 11.6], "supercells": {"small": {"atoms": 72, "nearest_image_Å": 11.3}, "main": {"atoms": 120, "nearest_image_Å": 13, "matrix": [[-1, -2, 2], [2, 1, 2], [-2, 3, 0]], "k_point": [0.23, -0.23, -0.25]}, "large": {"atoms": 240, "nearest_image_Å": 17}}}, "run_times": ["search of many r²SCAN relaxations, four at a time, in the small cell, 8 runs (72 to 73 atoms): 1,046 to 5,213 s each on 16 vCPUs (AMD EPYC, Intel Xeon).", "r²SCAN relaxation, in the main cell, 22 runs: 53 to 332 s each on 8 vCPUs (AMD EPYC, Intel Xeon).", "HSE06 band edges, in the primitive cell (4 atoms): 7 s on 32 vCPUs (AMD EPYC).", "r²SCAN band edges, in the primitive cell, 2 runs (4 atoms): 6 to 8 s each on 32 vCPUs (AMD EPYC).", "HSE06 relaxation, in the main cell, 6 runs: 6 to 7 s each on one H100.", "r²SCAN relaxation, in the large cell, 2 runs: 5 to 7 s each on one H100."]}